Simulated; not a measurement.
{"formula": "Ho3Al2", "space_group": "P4_2/mnm", "property": "magnetic moments under pressure", "method": {"name": "r²SCAN, from cells of slightly less and more volume with the shape and atoms relaxed, at 0 K", "program": "our DFT code", "known_error": "In our tests of r²SCAN on three strongly magnetic metals, the net moment's fall with pressure was within 12% of the measured one in two of them, but three times too small in YFe₂, and in 29 crystals whose d ln m/d ln V was 1 or more, another meta-GGA found no magnetic order in half, and typically differed by a factor of two in the rest; none of those tests used our PAW files with 4f in the core."}, "notes": ["The remaining notes are on the crystal's structure and ground state.", "Ho is calculated as trivalent, with its 4f electrons held in the core, so their moment and levels are left out. Its PAW file is pslibrary's, regenerated with an added f projector that was set by agreement with VASP."], "caution": "The crystal's structure or ground state is in some doubt; see the notes after the results.", "structure": {"cell": {"a": 8.17, "c": 7.557}, "sites": [["Ho", "4d", 0, 0.5, 0.25], ["Ho", "4f", 0.1511, 0.1511, 0], ["Ho", "4g", 0.2979, 0.7021, 0], ["Al", "8j", 0.3815, 0.3815, 0.1958]], "relaxed_in": "r²SCAN", "starting_structure": "a calculated one from the Materials Project"}, "values": {"log_moment_slope_with_log_volume": 0.21, "hydrostatic_bulk_modulus_GPa": 64.4}, "ground_state": {"method": "r²SCAN", "program": "our DFT code", "energy_above_hull_meV_per_atom": 14, "magnetic_order_without_4f_moments": "antiferromagnetic"}, "notes_on_the_results": {"notes": ["With 2% less and more volume (steps of 0.02 in ln V), and the shape and atoms relaxed, in the same magnetic order, the pressure changes by +1.33 and −1.24 GPa, which is a bulk modulus of 64.4 GPa. Each 1% of volume changes a by 0.32% and c by 0.36%.", "The integral of the spin density's size, which is 0.21 μB per atom, changes by −0.52% when squeezed and by +0.31% when stretched, so d ln m/d ln V is 0.21.", "The remaining notes are on the crystal's structure and ground state.", "Only some starts reach its moments, and DFT often gives such a metal moments that the real one lacks, so this one's may not be real. In the real crystal, ordered 4f spins can induce such weak moments, and set their order."]}, "run_times": {"this_property": ["Our DFT code, r²SCAN relaxation in a fixed cell, 6 runs (20 atoms, 200 k-points, spin-polarised): from 3.0 min (1 step) to 5.7 min (4 steps) on 16 vCPUs (AMD EPYC), summing to 26 min."]}}